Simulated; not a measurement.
{"formula": "Sn6AsTe3S2", "space_group": "C2/m", "property": "orbital make-up of the electronic states", "method": {"name": "r²SCAN+rVV10, with Löwdin's projections of the states", "program": "our DFT code", "known_error": "In our tests on 61 crystals, our DFT code and VASP agreed within 0.05 eV on a centre and 1 point on a share nine times in ten, but another choice of orbitals often changes a share by 10 to 60% of itself, and typically moves a centre by 0.1 eV, or by 0.3 for an early metal's d and 0.7 for a metal's p."}, "notes": ["Our DFT code projects the states on free atoms' orbitals, made orthogonal by Löwdin's method, and our own script averages over energy, so counts and shares are approximate.", "A shell's centre is the mean energy of the middle 80% of its filled states, over all its element's atoms, and its marks are the means around their 10% and 90% points. Its count includes its share of the bonds, so a formally empty shell has one too.", "Energies are from the Fermi level, and states are counted down to −17 eV. A shell may have gaps between its marks, so its centre is a mean and needn't be a level. Weight in a distant band can pull a mark far out, and the centre too.", "Densities of states are of both spins, and are converged to about 5%, except beside narrow peaks and in dips. Those at the Fermi level are averaged over about 0.1 eV, so beside a steep edge they take in its tail.", "The rest of the states lies in shells that aren't named, such as most elements' outer s, or in no orbital, as between the atoms.", "These states are calculated without spin–orbit coupling, which would split Sn 5p and Te 5p."], "values": {"filled_shells": {"Sn 5s": {"electrons_per_atom": 1.8, "centre_eV": -6.19, "lower_mark_eV": -9.5, "upper_mark_eV": -1.0}, "Sn 5p": {"electrons_per_atom": 1.9, "centre_eV": null, "lower_mark_eV": null, "upper_mark_eV": -1.0}, "As 4s": {"electrons_per_atom": 1.7, "centre_eV": -10.74, "lower_mark_eV": -12.1, "upper_mark_eV": -5.2}, "As 4p": {"electrons_per_atom": 3.6, "centre_eV": -3.15, "lower_mark_eV": -7.5, "upper_mark_eV": -0.6}, "Te 5s": {"electrons_per_atom": 1.8, "centre_eV": -11.47, "lower_mark_eV": -12.4, "upper_mark_eV": -7.3}, "Te 5p": {"electrons_per_atom": 4.3, "centre_eV": -3.01, "lower_mark_eV": -6.7, "upper_mark_eV": -1.0}, "S 3p": {"electrons_per_atom": 4.6, "centre_eV": -3.52, "lower_mark_eV": -6.7, "upper_mark_eV": -1.2}}, "states_at_the_fermi_level_per_eV_per_atom": 0.3, "mean_states_per_eV_per_atom_in_ranges_from_the_fermi_level": {"−1.5 to 0 eV": 0.43, "−0.3 to 0 eV": 0.34, "0 to 0.3 eV": 0.25, "0 to 1.5 eV": 0.25}, "shares_at_the_fermi_level_percent": {"Sn 5s": 24, "Sn 5p": 23, "Te 5p": 22, "As 4p": 15, "S 3p": 11, "Te 5s": 1, "As 4s": 1, "the rest": 4}, "states_at_the_fermi_level_per_eV_per_atom_of_its_element": {"Sn 5s": 0.14, "Sn 5p": 0.14, "As 4s": 0.02, "As 4p": 0.53, "Te 5s": 0.017, "Te 5p": 0.26, "S 3p": 0.19}}, "structure": {"cell": {"a": 7.383, "b": 12.784, "c": 7.388, "beta": 109.37}, "sites": [["Sn", "4i", 0.2537, 0, 0.7727], ["Sn", "8j", 0.2396, 0.1652, 0.2223], ["As", "2a", 0, 0, 0], ["Te", "2d", 0, 0.5, 0.5], ["Te", "4h", 0, 0.1644, 0.5], ["S", "4g", 0, 0.3299, 0]], "relaxed_in": "r²SCAN+rVV10", "starting_structure": "a calculated one from the Alexandria database"}, "ground_state": {"method": "r²SCAN+rVV10", "program": "our DFT code", "energy_above_hull_meV_per_atom": 62, "magnetic_order": "none"}, "notes_on_the_results": {"notes": ["Part of Sn 5p lies far down, among the s bands, which pull its lower mark down to −11.8 eV, and can pull its centre too, which comes out at −4.20 eV, so neither is given as a value.", "Within 1.5 eV of the Fermi level the density of states, per eV and atom and averaged over about 0.1 eV, is highest (0.65) at +1.35 eV. Within 1.5 eV of the Fermi level it is lowest (0.006) at +0.60 eV."]}, "run_times": {"this_property": ["Our DFT code, r²SCAN+rVV10 single point with density of states (12 atoms, 180 k-points, 1,210-point k-mesh for the density of states): 55 s on 16 vCPUs (AMD EPYC)."]}}